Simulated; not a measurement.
{"formula": "Ba2InF8", "space_group": "C2/m", "property": "effective masses", "method": {"name": "r²SCAN without spin–orbit coupling or phonons, as the bare bands' conductivity masses, averaged over each edge's carriers at 300 K", "program": "The DFT code and BoltzTraP2 26.3.1"}, "notes": ["A carrier's mass is the harmonic mean over directions.", "The distance to the next band is the least at one k-point, among the states within 0.1 eV of the edge.", "A density-of-states mass is that of one band with both spins which would hold as many carriers.", "Spin–orbit coupling on its heavy atoms can change the masses markedly.", "The moments are held in their order, which a real crystal may have lost at 300 K. Another order, even of nearly the same energy, can halve or double a heavy mass.", "Values are capped at 50 mₑ. A heavier mass is only rough, and the interpolation's noise can make it far too light.", "Coordinates of k are in the reciprocal axes of the conventional cell.", "The remaining notes are on the crystal's structure and ground state.", "Where the moments lie on non-metals, the gap in r²SCAN can be far narrower than a hybrid functional's.", "r²SCAN can choose the wrong magnetic order, or give one to a crystal that really has none."], "caution": "Some of these results are doubtful; see the notes after them.", "values": {"electron_mass_mₑ": 6.4, "electron_masses_by_direction_mₑ": {"along c": 2.2, "along b": "over 50", "normal to the bc plane": "over 50"}, "electron_density_of_states_mass_mₑ": 9.4, "effective_density_of_conduction_states_at_300_K_per_cm3": 7.2e+20, "conduction_bottom_at": "zone-boundary point k = (0, 0, 0.5)", "distance_to_the_next_conduction_band_of_its_spin_eV": "over 5", "distance_to_the_conduction_bottom_of_the_other_spin_eV": "over 5", "hole_mass_mₑ": 14, "hole_masses_by_direction_mₑ": {"at 13° from [10−1]": 11, "at 29° from the normal to the ab plane": 13, "along b": 19}, "hole_density_of_states_mass_mₑ": 22, "effective_density_of_valence_states_at_300_K_per_cm3": 2.7e+21, "valence_top_at": "zone-boundary point k = (1, 0, 0)", "distance_to_the_next_valence_band_of_its_spin_eV": 0.0, "distance_to_the_valence_top_of_the_other_spin_eV": 0.01}, "structure": {"cell": {"a": 14.996, "b": 4.425, "c": 5.378, "beta": 110.53}, "sites": [["Ba", "4i", 0.3234, 0, 0.3125], ["In", "2a", 0, 0, 0], ["F", "4i", 0.0862, 0, 0.3895], ["F", "4i", 0.1253, 0, 0.9263], ["F", "4i", 0.2803, 0, 0.7496], ["F", "4i", 0.4959, 0, 0.1762]], "relaxed_in": "r²SCAN", "starting_structure": "a calculated one from the Alexandria database"}, "ground_state": {"method": "r²SCAN", "program": "dft", "energy_above_hull_meV_per_atom": 98, "magnetic_order": "ferromagnetic", "kind_of_order_is_decided_in_this_method": false}, "notes_on_the_results": {"notes": ["Electrons, whose edge lies at the zone-boundary point k = (0, 0, 0.5): 2.18 mₑ along c, 160 along b and 340 normal to the bc plane, with a harmonic mean of 6.42. Their density-of-states mass, that of one band with both spins which would hold as many carriers as all their valleys do, is 9.38 mₑ. At the edge's own wavevector, the next band of its spin lies 6.24 eV higher. Among the states within 0.1 eV of the edge, that vertical distance falls to about 5.82 eV. The other spin's edge lies about 5.44 eV higher.", "HSE06 puts the conduction bottom at zone-boundary point k = (1, 0, −0.5), so the electrons' masses may differ from these.", "The gap of these bands, 0.26 eV, is well under HSE06's, 1.89, so their edges may be other states than the real ones, or have other shapes.", "The remaining notes are on the crystal's structure and ground state.", "The magnetic order is undecided, since the lowest states are too close to rank with confidence.", "The gap depends on the order: in r²SCAN and on the same k-points, another state, with opposed spins and no net moment, has a gap that is 0.13 eV wider."], "on_the_method": {"known_error": "We have no test on magnets or on bands as narrow as its electrons' and holes', whose masses depend strongly on the functional, and whose real carriers often hop as small polarons."}}, "run_times": {"this_property": ["r²SCAN single point with band energies, 5 runs (11 atoms, 240 k-points, spin-polarised): from 20 s (bands at 94 k-points) to 33 s (bands at 302 k-points) on 16 vCPUs (AMD EPYC), summing to 2.2 min.", "BoltzTraP2, band interpolation and Boltzmann transport (11 atoms, 16 bands, 628 irreducible k-points): 14 s on 4 vCPUs (AMD EPYC).", "Together these used 37 vCPU-minutes."]}}